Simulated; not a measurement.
{"formula": "RbNa2NiO2", "space_group": "I4/mmm", "property": "surface energy and band edges", "of": {"face": "(1 0 0)", "termination": "RbNa2NiO2, with RbNa2NiO2 at 2.32 Å beneath it as cut"}, "method": {"name": "r²SCAN on a slab, with HSE06 for the band edges that are marked so", "program": "dft", "known_error": "Magnets with a gap are untested, and on ten faces of other crystals ionisation energies were on average 0.8 eV too low in r²SCAN and 0.4 eV off in HSE06, and up to 1.7 and 1.1 too low."}, "notes": ["The slab was started in the crystal's magnetic order, and no other was tried at the face.", "The band edges are the crystal's own, and leave out the face's states in the gap.", "The moments are sizes, for each element's outermost atoms, however deep those lie. Each is within a sphere whose radius is about 0.4 of its atom's shortest bond, so a change in that bond at the face changes the value by that alone.", "The cut breaks 9.2 Na–O (2.39 Å) bonds per nm², for the two new faces together.", "The slab's atoms weren't shaken in DFT, so any distortion that orders the orbitals at the face may have been missed. In our tests with a U on six faces whose ions have a choice of orbitals, shaking lowered two surface energies, by 12 and 23%.", "The slab is bare and stoichiometric. A learned potential (PET-OMat) chose its cut and starting positions, from which r²SCAN relaxed it, with its middle held. A reconstruction may have been missed.", "The remaining notes are on the crystal's structure and ground state.", "r²SCAN can choose the wrong magnetic order, or give one to a crystal that really has none."], "caution": "Some of these results are doubtful; see the notes after them.", "values": {"surface_energy_J_per_m2": 0.45, "ionisation_energy_eV": 2.32, "electron_affinity_eV": 1.5, "ionisation_energy_hse06_eV": 3.42, "electron_affinity_hse06_eV": 0.4, "gap_at_face_eV": 0.59, "filled_surface_states_above_valence_top_eV": 0.23, "tensile_surface_stress_averaged_over_directions_N_per_m": 0.8, "outer_atoms_move_out_from_slab_middle_A": {"Na": -0.09, "O": -0.06, "Rb": 0.22, "Ni": -0.01}, "moment_within_spheres_of_topmost_atoms_μB": {"Ni": 0.84}, "their_moment_within_spheres_in_the_crystal_μB": {"Ni": 0.81}}, "structure": {"cell": {"a": 4.619, "c": 9.465}, "sites": [["Rb", "2a", 0, 0, 0], ["Na", "4d", 0, 0.5, 0.25], ["Ni", "2b", 0, 0, 0.5], ["O", "4e", 0, 0, 0.3139]], "relaxed_in": "r²SCAN", "starting_structure": "a calculated one from the Materials Project", "slab": {"atoms": 96, "thickness_A": 18.5, "surface_cell": {"a": 9.22, "b": 10.52, "gamma": 64.1}}}, "ground_state": {"method": "r²SCAN", "program": "dft", "energy_above_hull_meV_per_atom": 21, "magnetic_order": "antiferromagnetic", "kind_of_order_is_decided_in_this_method": false}, "notes_on_the_results": {"notes": ["Those differ slightly, which adds to the error of any difference between the runs, and can by itself fail a check.", "The remaining notes are on the crystal's structure and ground state.", "The magnetic order is undecided, since the lowest states are too close to rank with confidence.", "The gap depends on the order: in r²SCAN and on the same k-points, another state, with a net moment of 1.0 μB per formula unit, has a gap that is 0.10 eV narrower.", "In its magnetic order, a distortion strains the crystal by up to 0.3% and shifts atoms by up to 0.03 Å, which is averaged out in the structure that is given.", "Without a U, the gap in r²SCAN of a compound with moments on an open d shell can be several times too narrow."]}, "run_times": {"this_property": ["The learned potential PET-OMat, first guess at the structure, which DFT may not use (12 atoms): 7 s on 4 vCPUs (Intel Xeon).", "The learned potential PET-OMat, screening and relaxations of candidate slabs, 4 runs: from 59 s (at most 96 atoms, 1 face) to 10 min (at most 96 atoms, 13 faces) on 16 vCPUs (AMD EPYC), summing to 17 min.", "r²SCAN relaxation in a fixed cell, 7 runs (spin-polarised, cell with vacuum): from 58 s (60 atoms, 9 k-points, 5 steps) to 8.1 min (72 atoms, 28 k-points, 5 steps) on 16 vCPUs, summing to 31 min.", "r²SCAN single point, 9 runs (spin-polarised): from 12 s (12 atoms, 180 k-points) to 9.7 min (72 atoms, 20 k-points, cell with vacuum) on 16 vCPUs, summing to 18 min.", "r²SCAN single point with band energies, 2 runs (spin-polarised, cell with vacuum): 2.5 min (96 atoms, 12 k-points, bands at 14 k-points) and 9.8 min (72 atoms, 20 k-points, bands at 29 k-points) on 16 vCPUs (AMD EPYC).", "r²SCAN single point with band energies, 2 runs (12 atoms, bands at 1 k-point, spin-polarised): 14 s (50 k-points) and 31 s (100 k-points) on 4 vCPUs (Intel Xeon).", "HSE06 single point with band energies, 2 runs (12 atoms, 50 k-points, spin-polarised): 25 s (bands at 2 k-points) and 25 s (bands at 1 k-point) on 16 vCPUs (AMD EPYC).", "HSE06 single point, 2 runs (spin-polarised, cell with vacuum): 4.3 min (60 atoms, 4 k-points) and 6.5 min (48 atoms, 6 k-points) on 16 vCPUs (AMD EPYC).", "r²SCAN single point, with its SCF unconverged (48 atoms, 50 k-points, spin-polarised, cell with vacuum): 29 min on 16 vCPUs (AMD EPYC).", "r²SCAN single point, with its SCF unconverged, 2 runs (72 atoms, 50 k-points, spin-polarised, cell with vacuum): 52 min to 1.7 h each on 32 vCPUs (Intel Xeon).", "r²SCAN single point (48 atoms, 50 k-points, spin-polarised, cell with vacuum): 1.8 h on 32 vCPUs (Intel Xeon).", "r²SCAN single point, out of memory (72 atoms, 50 k-points, spin-polarised, cell with vacuum): 2 s on 32 vCPUs (Intel Xeon).", "Together these used 172 vCPU-hours.", "These runs were for 3 cuts of its faces together."]}}